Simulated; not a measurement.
{"material": "amorphous SiO₂/largely crystalline HfO₂ with an oxide layer of 50% Nb and 50% Sc, at 10.9×10¹⁴ cations/cm²", "family": "thinner and thicker dipole layers between amorphous silica and largely crystalline hafnia", "design": {"dopant": "Nb", "codopant": "Sc", "share": 50, "cations": 12}, "added_cations_1e14_per_cm2": {"Nb": 5.44, "Sc": 5.44}, "method": "Learned potentials made this structure. NEP89 quenched the two films, and PET-MAD relaxed them, and then, with every mass set to 25 u, melted the middle of the stack at 5000 K, held it at 3200 K for 4.5 ps, cooled it to 1400 K in 9 ps and then to 100 K, and relaxed it. r²SCAN at 500 eV (PAW, Γ point, dipole correction) then relaxed it for up to 12 steps, towards 0.12 eV/Å. Atoms tagged 0 stayed where the potentials put them, and those tagged 2 moved as one body. The undoped stacks' and crystalline oxides' values were calculated beforehand in the DFT code, with the same PAW files. A threshold shift is the vacuum step of a blank, which is the same stack with a layer of HfO₂, less this stack's. The blank's layer has as many cations as this one. What HSE06 adds to the blank is taken from a blank with eight. No cell was tested for whether bonds still join the silica to the hafnia.", "check_against_measurements": "At this dose the method failed its check. With La, Al and Y, mean shifts from the blank were 0.37 V off, where predicting no shift gives 0.29, though the three came out in the measured order. From the stack with no layer, which wasn't the check's zero, they were 0.20 V off. The measured values were interpolated or scaled from other doses, and the other elements and quantities are unchecked at this one. No measured shift was compared for Nb. Measured with Sc alone, in other stacks: −0.05 V for a whole film of its oxide, with fixed charge taken out (Adachi et al., ECS Transactions 11(4), 157, 2007).", "limits": "There is no silicon channel, gate metal or fixed charge, and the layer was put at the interface by hand. The potentials have no explicit long-range electrostatics. PET-MAD's energies favour large dipoles more than r²SCAN's do, so it probably exaggerates differences between layers. The slab's free faces can set its gap. The melt's height is fixed by an assumed volume for each oxide, which the added thickness mostly repeats.", "note": "This is one small glass. Its step scatters from glass to glass by 0.6 to 1.2 V, depending on the layer, so only the mean of many is a prediction. A state's shares are as the DFT code divides it among the atoms, and another division would give other shares.", "zero_of_the_shifts": "The blank only adds HfO₂ to HfO₂, which should shift nothing, yet its vacuum step lies 0.41 ± 0.05 V from that of the stack with no layer, for an unknown cause. So the zero of these shifts is unsure by about that much, and those from the blank were mostly more negative than the measured ones. This layer's mean shift is negative from the blank and positive from the stack with no layer, so the calculation doesn't show which way it moves a threshold.", "threshold_shift_of_all_cells_V": {"mean": -0.199, "standard_error": 0.065, "cells": 128, "mean_from_the_stack_with_no_layer": 0.211}, "r2SCAN": {"vacuum_step_hafnia_less_silica_eV": -1.615, "slab_gap_eV": 3.405, "highest_filled_state_shares": {"Si": 0.04, "O": 0.95, "Hf": 0.0, "Sc": 0.02, "Nb": 0.0}, "lowest_empty_state_shares": {"Si": 0.02, "O": 0.32, "Hf": 0.0, "Sc": 0.01, "Nb": 0.65}, "threshold_shift_V": -0.009, "largest_force_left_eV_per_angstrom": 0.099, "dopants": {"Nb": {"effective_coordination_number": 4.54, "oxygen_bond_angstrom": 1.91, "share_of_its_oxygens_on_Si": 0.3, "share_of_its_oxygens_on_Hf": 0.48}, "Sc": {"effective_coordination_number": 4.22, "oxygen_bond_angstrom": 2.03, "share_of_its_oxygens_on_Si": 0.46, "share_of_its_oxygens_on_Hf": 0.29}}, "Si_O_Si_bridges": 38, "oxygens_on_one_Si": 20, "O_O_bonds": 0}, "structure_from_the_learned_potentials": {"cell_angstrom": [10.5, 10.5, 31.0], "elements": "Si Si O O O O Si Si O Si Si Si O O Si O O O O O Si Si Si O Si Si O O Si Si O Si O O O O O Si Si O O O O O O O O O O O Si O Si O O O Si O O O Si O O O O O O O O Si Si O O O O O Hf Hf Hf O O O Hf O O O O O Hf O Hf O Hf O O O O Hf O O Hf O Hf Hf Hf O O Hf Hf O Hf O O O O O Hf O O O O O Hf Hf Hf O Hf O Hf O O O O O O Hf O O O O O Hf O Hf O O O O O O O O Sc O Sc O O O O O O Nb O Sc Nb O Sc Nb O O O Nb Sc Nb O Sc O O Nb O", "tags": "111011101000100000101010100111110001000011100110010010100101111001100101112111111212122221212121122212221112112222121112212121122211112222221121111111111111111111111111111111111111", "positions_angstrom": [[1.804, 0.081, 12.423], [7.858, 1.225, 9.273], [1.869, 5.678, 9.721], [2.651, 1.291, 7.392], [6.678, 6.797, 12.315], [4.326, 7.738, 14.498], [5.062, 6.324, 15.007], [8.625, 1.405, 6.283], [8.677, 7.604, 16.522], [2.862, 2.906, 7.323], [1.826, 6.92, 8.675], [10.411, 3.842, 6.233], [3.299, 4.443, 11.481], [6.499, 3.457, 7.556], [7.624, 4.631, 7.6], [4.256, 3.054, 6.401], [7.015, 5.874, 6.776], [8.949, 10.359, 5.86], [7.669, 7.952, 10.25], [7.37, 8.236, 5.734], [9.797, 9.279, 13.382], [3.783, 0.12, 7.43], [2.434, 4.209, 10.109], [3.461, 9.398, 6.398], [7.99, 7.464, 11.749], [7.291, 8.768, 8.941], [8.755, 1.414, 7.926], [4.799, 1.608, 14.376], [8.483, 2.115, 11.842], [7.026, 3.971, 10.229], [7.433, 1.282, 12.777], [3.706, 1.869, 15.606], [2.096, 7.242, 5.529], [6.136, 8.044, 8.05], [7.091, 1.838, 5.796], [6.624, 6.462, 15.343], [9.135, 4.276, 7.146], [0.604, 6.722, 6.017], [6.324, 7.329, 6.587], [3.176, 3.6, 8.781], [2.311, 0.978, 15.8], [9.342, 10.077, 14.665], [6.818, 2.409, 9.693], [7.843, 4.937, 9.164], [9.776, 2.42, 5.651], [9.362, 6.469, 11.841], [1.729, 8.308, 9.505], [1.421, 3.504, 6.816], [3.222, 7.095, 7.852], [7.969, 3.629, 11.538], [3.409, 7.758, 6.374], [8.639, 8.682, 7.981], [7.612, 6.403, 16.658], [4.869, 7.239, 5.865], [4.037, 7.881, 10.778], [10.0, 7.893, 5.752], [8.78, 8.806, 6.333], [2.612, 10.164, 11.122], [7.026, 10.352, 9.188], [5.695, 4.75, 10.561], [0.823, 2.819, 12.083], [1.98, 7.993, 16.092], [1.177, 3.204, 10.548], [5.224, 0.85, 7.205], [3.758, 9.966, 8.891], [9.892, 2.313, 12.592], [3.199, 3.398, 15.32], [0.204, 5.249, 5.396], [0.657, 6.54, 7.634], [3.123, 9.018, 10.071], [5.748, 2.313, 6.684], [8.868, 1.225, 10.544], [9.377, 5.258, 14.38], [5.78, 2.514, 21.819], [7.885, 2.559, 25.599], [3.619, 6.087, 21.965], [7.142, 6.275, 19.974], [5.045, 4.472, 21.438], [4.723, 7.751, 21.516], [7.653, 2.805, 15.142], [0.908, 2.532, 21.896], [2.635, 6.063, 25.592], [9.992, 7.707, 21.393], [10.326, 2.561, 25.541], [8.872, 5.896, 21.211], [7.887, 6.057, 25.594], [2.628, 9.562, 25.596], [10.28, 7.814, 23.585], [9.031, 7.81, 25.171], [8.915, 9.471, 21.621], [6.444, 9.558, 24.071], [0.977, 4.45, 19.975], [9.032, 0.808, 25.174], [6.263, 6.191, 21.927], [7.557, 4.305, 23.782], [0.634, 0.871, 19.84], [6.712, 4.255, 20.169], [3.778, 0.81, 25.172], [5.03, 0.808, 23.587], [7.56, 0.806, 23.785], [1.91, 2.581, 20.071], [5.031, 7.808, 23.585], [3.778, 7.811, 25.168], [3.781, 4.31, 25.173], [9.901, 0.848, 21.511], [6.286, 9.592, 21.944], [5.729, 0.19, 19.747], [1.195, 6.063, 24.065], [4.518, 7.11, 18.172], [3.361, 3.923, 20.53], [6.445, 6.057, 24.07], [7.558, 7.81, 23.783], [5.03, 4.309, 23.588], [10.282, 0.81, 23.586], [0.891, 9.609, 21.92], [10.327, 6.062, 25.539], [2.362, 5.93, 20.37], [9.233, 3.55, 19.368], [4.89, 5.896, 19.789], [2.308, 7.814, 23.777], [2.31, 0.813, 23.78], [3.689, 9.506, 21.835], [6.444, 2.556, 24.072], [5.778, 0.19, 17.717], [1.192, 9.563, 24.066], [8.831, 2.646, 21.725], [4.917, 0.664, 21.508], [10.322, 9.563, 25.541], [1.195, 2.562, 24.068], [2.633, 2.562, 25.597], [4.832, 8.94, 17.518], [2.016, 2.57, 18.039], [0.887, 6.117, 21.906], [8.314, 5.002, 16.974], [5.069, 9.558, 25.539], [9.032, 4.307, 25.169], [5.075, 2.558, 25.545], [5.077, 6.062, 25.545], [7.88, 9.559, 25.604], [2.309, 4.312, 23.782], [2.53, 6.183, 18.283], [10.022, 4.261, 21.401], [10.281, 4.308, 23.583], [2.22, 9.7, 20.397], [3.208, 1.081, 20.507], [6.856, 0.09, 15.836], [8.5, 8.754, 12.585], [3.329, 7.921, 19.95], [8.242, 0.805, 20.254], [6.998, 2.011, 18.207], [0.813, 7.888, 19.877], [7.573, 9.738, 18.254], [1.111, 8.261, 17.888], [10.199, 1.919, 16.715], [8.648, 9.54, 16.465], [4.738, 5.387, 13.704], [6.595, 6.569, 17.953], [0.985, 4.22, 12.917], [2.184, 9.866, 18.34], [2.445, 9.77, 13.684], [2.081, 6.269, 13.657], [1.111, 0.938, 17.284], [0.765, 4.681, 16.212], [2.407, 4.504, 17.001], [6.73, 1.438, 14.534], [0.252, 10.135, 12.377], [4.957, 6.208, 11.585], [10.495, 5.965, 13.251], [0.252, 7.924, 13.756], [4.563, 1.581, 16.927], [10.471, 9.8, 17.264], [7.724, 2.652, 19.739], [9.488, 3.832, 16.043], [7.476, 9.484, 20.181], [4.254, 5.929, 16.385], [3.031, 4.397, 13.483], [6.055, 8.06, 19.977], [1.903, 1.715, 12.626], [2.467, 8.026, 14.393], [8.526, 7.85, 19.836]]}, "structure_after_r2SCAN": {"cell_angstrom": [10.5, 10.5, 31.0], "elements": "Si Si O O O O Si Si O Si Si Si O O Si O O O O O Si Si Si O Si Si O O Si Si O Si O O O O O Si Si O O O O O O O O O O O Si O Si O O O Si O O O Si O O O O O O O O Si Si O O O O O Hf Hf Hf O O O Hf O O O O O Hf O Hf O Hf O O O O Hf O O Hf O Hf Hf Hf O O Hf Hf O Hf O O O O O Hf O O O O O Hf Hf Hf O Hf O Hf O O O O O O Hf O O O O O Hf O Hf O O O O O O O O Sc O Sc O O O O O O Nb O Sc Nb O Sc Nb O O O Nb Sc Nb O Sc O O Nb O", "tags": "111011101000100000101010100111110001000011100110010010100101111001100101112111111212122221212121122212221112112222121112212121122211112222221121111111111111111111111111111111111111", "positions_angstrom": [[1.815, 0.19, 12.385], [7.856, 1.231, 9.287], [1.879, 5.694, 9.718], [2.651, 1.291, 7.392], [6.721, 6.888, 12.363], [4.289, 7.973, 14.416], [5.044, 6.61, 14.994], [8.625, 1.405, 6.283], [8.632, 8.06, 16.451], [2.862, 2.906, 7.323], [1.826, 6.92, 8.675], [10.411, 3.842, 6.233], [3.309, 4.503, 11.484], [6.499, 3.457, 7.556], [7.624, 4.631, 7.6], [4.256, 3.054, 6.401], [7.015, 5.874, 6.776], [8.949, 10.359, 5.86], [7.671, 7.98, 10.264], [7.37, 8.236, 5.734], [9.836, 9.417, 13.341], [3.783, 0.12, 7.43], [2.454, 4.239, 10.113], [3.461, 9.398, 6.398], [8.023, 7.561, 11.776], [7.291, 8.768, 8.941], [8.755, 1.414, 7.926], [4.673, 2.073, 14.384], [8.498, 2.179, 11.866], [7.035, 3.993, 10.237], [7.411, 1.489, 12.875], [3.654, 2.297, 15.69], [2.096, 7.242, 5.529], [6.136, 8.044, 8.05], [7.091, 1.838, 5.796], [6.6, 6.802, 15.332], [9.135, 4.276, 7.146], [0.604, 6.722, 6.017], [6.324, 7.329, 6.587], [3.176, 3.6, 8.781], [2.288, 1.394, 15.922], [9.477, 10.276, 14.614], [6.822, 2.43, 9.699], [7.843, 4.937, 9.164], [9.776, 2.42, 5.651], [9.403, 6.589, 11.842], [1.74, 8.308, 9.519], [1.421, 3.504, 6.816], [3.222, 7.095, 7.852], [8.012, 3.686, 11.515], [3.409, 7.758, 6.374], [8.639, 8.682, 7.981], [7.595, 6.851, 16.632], [4.869, 7.239, 5.865], [4.057, 7.918, 10.787], [10.0, 7.893, 5.752], [8.78, 8.806, 6.333], [2.655, 10.192, 11.134], [7.026, 10.352, 9.188], [5.724, 4.786, 10.612], [0.834, 2.918, 12.1], [1.99, 8.266, 16.112], [1.171, 3.28, 10.557], [5.224, 0.85, 7.205], [3.758, 9.966, 8.891], [9.914, 2.377, 12.594], [3.116, 3.817, 15.428], [0.204, 5.249, 5.396], [0.657, 6.54, 7.634], [3.128, 9.036, 10.078], [5.748, 2.313, 6.684], [8.83, 1.231, 10.59], [9.387, 5.476, 14.399], [5.83, 3.087, 21.824], [7.935, 3.146, 25.607], [3.68, 6.659, 21.967], [7.215, 6.834, 19.967], [5.109, 5.045, 21.434], [4.804, 8.315, 21.518], [7.577, 3.245, 15.117], [0.965, 3.084, 21.889], [2.685, 6.65, 25.6], [10.047, 8.262, 21.412], [10.376, 3.148, 25.55], [8.932, 6.456, 21.231], [7.937, 6.644, 25.602], [2.678, 10.149, 25.604], [10.33, 8.401, 23.593], [9.081, 8.397, 25.179], [8.988, 10.04, 21.631], [6.494, 10.145, 24.079], [1.033, 5.007, 20.003], [9.082, 1.394, 25.182], [6.329, 6.761, 21.934], [7.608, 4.892, 23.79], [0.711, 1.424, 19.79], [6.775, 4.82, 20.172], [3.828, 1.396, 25.18], [5.08, 1.395, 23.595], [7.61, 1.393, 23.794], [1.996, 3.154, 20.075], [5.081, 8.394, 23.593], [3.828, 8.398, 25.177], [3.831, 4.897, 25.181], [9.983, 1.414, 21.502], [6.365, 10.186, 21.954], [5.816, 0.757, 19.756], [1.245, 6.65, 24.074], [4.56, 7.6, 18.153], [3.437, 4.503, 20.499], [6.495, 6.644, 24.078], [7.609, 8.397, 23.792], [5.08, 4.896, 23.596], [10.332, 1.396, 23.594], [0.961, 10.209, 21.919], [10.377, 6.649, 25.547], [2.394, 6.509, 20.402], [9.29, 4.118, 19.352], [4.975, 6.475, 19.806], [2.358, 8.401, 23.785], [2.36, 1.4, 23.788], [3.768, 10.073, 21.84], [6.494, 3.142, 24.08], [5.856, 0.672, 17.73], [1.242, 10.15, 24.074], [8.887, 3.205, 21.719], [4.988, 1.234, 21.513], [10.373, 10.15, 25.549], [1.245, 3.149, 24.076], [2.683, 3.149, 25.605], [4.901, 9.434, 17.527], [2.042, 3.086, 18.065], [0.936, 6.679, 21.938], [8.292, 5.468, 17.023], [5.119, 10.145, 25.547], [9.082, 4.894, 25.177], [5.125, 3.145, 25.553], [5.127, 6.649, 25.553], [7.93, 10.146, 25.612], [2.359, 4.899, 23.79], [2.555, 6.723, 18.32], [10.071, 4.819, 21.415], [10.331, 4.895, 23.591], [2.31, 10.246, 20.411], [3.277, 1.642, 20.519], [6.908, 0.565, 15.833], [8.515, 8.871, 12.594], [3.415, 8.472, 19.957], [8.368, 1.362, 20.204], [7.066, 2.567, 18.199], [0.906, 8.404, 19.933], [7.656, 10.256, 18.255], [1.209, 8.702, 17.922], [10.145, 2.299, 16.82], [8.725, 9.99, 16.426], [4.741, 5.581, 13.751], [6.622, 7.103, 17.948], [0.993, 4.314, 12.949], [2.248, 10.338, 18.361], [2.405, 9.958, 13.717], [2.081, 6.393, 13.714], [1.091, 1.386, 17.426], [0.685, 5.098, 16.352], [2.375, 4.998, 17.049], [6.623, 1.887, 14.546], [0.273, 10.223, 12.276], [5.023, 6.295, 11.606], [10.534, 6.088, 13.248], [0.286, 8.067, 13.73], [4.621, 2.04, 16.94], [10.517, 10.203, 17.329], [7.787, 3.212, 19.723], [9.437, 4.212, 16.158], [7.57, 10.048, 20.185], [4.265, 6.324, 16.419], [3.056, 4.552, 13.49], [6.158, 8.621, 20.008], [1.93, 1.814, 12.595], [2.416, 8.212, 14.395], [8.619, 8.406, 19.84]]}, "run_times": ["melt and quench of 2 cells with the learned potential PET-MAD, 64 runs (180 atoms): 2,268 to 5,567 s each on 4 vCPUs (AMD EPYC, Intel Xeon).", "r²SCAN relaxation, 128 runs (180 atoms): 93 to 1,139 s each on 16 vCPUs (AMD EPYC, Intel Xeon).", "HSE06 single point, 4 runs (180 atoms): 490 to 1,133 s each on 16 vCPUs (AMD EPYC, Intel Xeon)."]}